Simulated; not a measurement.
{"series": "on α-cristobalite SiO₂(101) with 4.9 single silanols per nm²: first MnL₂ binds at O–H and loses L as HL; and in this step H₂S replaces the grafted group's L with SH, releasing HL", "what_changes": "the ligand L", "about": "These values are gathered from the members' own records, and the series may have further members that aren't given here. A pair of members is compared in the methods that have both. The methods disagree on it if two put it in opposite orders, each by more than any stated margin, and it's otherwise too close to tell if one is within that margin. Signs are counted likewise. A percentage is null where the mean size is within the margin. Agreement between methods doesn't show that they're right.", "quantities": [{"quantity": "the barrier from the lowest earlier minimum on the surface to the saddle, in eV", "methods_and_checks": ["Plane-wave PAW DFT on slabs in the DFT code, with no zero-point terms. A learned potential proposed the structures, r²SCAN+rVV10 converged them, and any other method is a single point on those. This sort of step missed our check against measurements. Against 4 measured apparent activation energies, of silanes with silica's OH and of water with Al–CH₃, with zero-point terms added, r²SCAN+rVV10 was off by 0.27 eV on average (31% of their mean size), and too low in 2. On the same structures the error was 0.26 eV (30%) in HSE06-D3(BJ), 0.28 eV (33%) in rev-vdW-DF2, 0.48 eV (56%) in RPBE. Of 5 differences over 0.3 eV between those cases, r²SCAN+rVV10 had the right sign in 3, and was off by 0.45 eV (55%) on average. One reference was measured in supercritical CO₂, and one is our slope through two measured rates. No barrier of a metal precursor, or on a nitride, was checked. As a rough test of energies, one molecule's ligand exchanges in r²SCAN+rVV10 released this share of a whole cycle's measured heat, which includes the film's condensation: 72% for Al₂O₃. RPBE has no dispersion term, so can put a state that dispersion binds, as it does a large adsorbed molecule, far too high. The methods' agreement is therefore also counted without it."], "members": [{"member": "Cp", "r²SCAN+rVV10": 0.37, "HSE06-D3(BJ)": 0.37, "rev-vdW-DF2": 0.34, "RPBE": 0.12, "ωB97M-V": 0.68}, {"member": "EtCp", "r²SCAN+rVV10": 0.43, "HSE06-D3(BJ)": 0.54, "rev-vdW-DF2": 0.49, "RPBE": 0.44, "ωB97M-V": 0.73}, {"member": "iPr-amd", "note": "Its own record lists a doubt.", "r²SCAN+rVV10": 0.18, "HSE06-D3(BJ)": 0.22, "rev-vdW-DF2": 0.22, "RPBE": 0.32, "ωB97M-V": 0.27}], "agreement": {"margin": 0.03, "all methods but RPBE": {"on_each_member's_sign": {"agree": 3, "disagree": 0}, "on_each_pair's_order": {"agree": 3, "disagree": 0}}, "all methods": {"on_each_member's_sign": {"agree": 3, "disagree": 0}, "on_each_pair's_order": {"agree": 2, "disagree": 1}}, "HSE06-D3(BJ) against r²SCAN+rVV10": {"on_each_member's_sign": {"agree": 3, "disagree": 0}, "on_each_pair's_order": {"agree": 3, "disagree": 0}, "mean_difference": 0.05, "mean_absolute_difference_as_percent_of_the_mean_size": 15.3, "mean_absolute_difference_in_changes_between_members_as_percent_of_their_mean_size": 44.0}, "rev-vdW-DF2 against r²SCAN+rVV10": {"on_each_member's_sign": {"agree": 3, "disagree": 0}, "on_each_pair's_order": {"agree": 3, "disagree": 0}, "mean_difference": 0.0233, "mean_absolute_difference_as_percent_of_the_mean_size": 13.3, "mean_absolute_difference_in_changes_between_members_as_percent_of_their_mean_size": 36.0}, "ωB97M-V against r²SCAN+rVV10": {"on_each_member's_sign": {"agree": 3, "disagree": 0}, "on_each_pair's_order": {"agree": 3, "disagree": 0}, "mean_difference": 0.233, "mean_absolute_difference_as_percent_of_the_mean_size": 71.4, "mean_absolute_difference_in_changes_between_members_as_percent_of_their_mean_size": 88.0}, "RPBE against r²SCAN+rVV10": {"on_each_member's_sign": {"agree": 3, "disagree": 0}, "on_each_pair's_order": {"agree": 2, "disagree": 1}, "mean_difference": -0.0333, "mean_absolute_difference_as_percent_of_the_mean_size": 40.8, "mean_absolute_difference_in_changes_between_members_as_percent_of_their_mean_size": 156.0}}}, {"quantity": "the largest rise on the whole way from the reactants to the products, any desorption included, in eV", "methods_and_checks": ["Plane-wave PAW DFT on slabs in the DFT code, with no zero-point terms. A learned potential proposed the structures, r²SCAN+rVV10 converged them, and any other method is a single point on those. This sort of step missed our check against measurements. Against 4 measured apparent activation energies, of silanes with silica's OH and of water with Al–CH₃, with zero-point terms added, r²SCAN+rVV10 was off by 0.27 eV on average (31% of their mean size), and too low in 2. On the same structures the error was 0.26 eV (30%) in HSE06-D3(BJ), 0.28 eV (33%) in rev-vdW-DF2, 0.48 eV (56%) in RPBE. Of 5 differences over 0.3 eV between those cases, r²SCAN+rVV10 had the right sign in 3, and was off by 0.45 eV (55%) on average. One reference was measured in supercritical CO₂, and one is our slope through two measured rates. No barrier of a metal precursor, or on a nitride, was checked. As a rough test of energies, one molecule's ligand exchanges in r²SCAN+rVV10 released this share of a whole cycle's measured heat, which includes the film's condensation: 72% for Al₂O₃. RPBE has no dispersion term, so can put a state that dispersion binds, as it does a large adsorbed molecule, far too high. The methods' agreement is therefore also counted without it."], "members": [{"member": "Cp", "r²SCAN+rVV10": 0.82, "HSE06-D3(BJ)": 0.77, "rev-vdW-DF2": 0.73, "RPBE": 0.19, "ωB97M-V": 0.81}, {"member": "EtCp", "r²SCAN+rVV10": 0.86, "HSE06-D3(BJ)": 0.82, "rev-vdW-DF2": 0.75, "RPBE": 0.44, "ωB97M-V": 0.89}, {"member": "iPr-amd", "note": "Its own record lists a doubt.", "r²SCAN+rVV10": 1.89, "HSE06-D3(BJ)": 1.91, "rev-vdW-DF2": 1.72, "RPBE": 0.44, "ωB97M-V": 1.88}], "agreement": {"margin": 0.03, "all methods but RPBE": {"on_each_member's_sign": {"agree": 3, "disagree": 0}, "on_each_pair's_order": {"agree": 2, "disagree": 0, "too_close_to_tell": 1}}, "all methods": {"on_each_member's_sign": {"agree": 3, "disagree": 0}, "on_each_pair's_order": {"agree": 1, "disagree": 0, "too_close_to_tell": 2}}, "HSE06-D3(BJ) against r²SCAN+rVV10": {"on_each_member's_sign": {"agree": 3, "disagree": 0}, "on_each_pair's_order": {"agree": 3, "disagree": 0}, "mean_difference": -0.0233, "mean_absolute_difference_as_percent_of_the_mean_size": 3.1, "mean_absolute_difference_in_changes_between_members_as_percent_of_their_mean_size": 6.5}, "rev-vdW-DF2 against r²SCAN+rVV10": {"on_each_member's_sign": {"agree": 3, "disagree": 0}, "on_each_pair's_order": {"agree": 2, "disagree": 0, "too_close_to_tell": 1}, "mean_difference": -0.123, "mean_absolute_difference_as_percent_of_the_mean_size": 10.4, "mean_absolute_difference_in_changes_between_members_as_percent_of_their_mean_size": 7.5}, "ωB97M-V against r²SCAN+rVV10": {"on_each_member's_sign": {"agree": 3, "disagree": 0}, "on_each_pair's_order": {"agree": 3, "disagree": 0}, "mean_difference": 0.00333, "mean_absolute_difference_as_percent_of_the_mean_size": 1.4, "mean_absolute_difference_in_changes_between_members_as_percent_of_their_mean_size": 3.7}, "RPBE against r²SCAN+rVV10": {"on_each_member's_sign": {"agree": 3, "disagree": 0}, "on_each_pair's_order": {"agree": 2, "disagree": 0, "too_close_to_tell": 1}, "mean_difference": -0.833, "mean_absolute_difference_as_percent_of_the_mean_size": 70.0, "mean_absolute_difference_in_changes_between_members_as_percent_of_their_mean_size": 96.3}}}, {"quantity": "the saddle's energy from the gas, in eV", "methods_and_checks": ["Plane-wave PAW DFT on slabs in the DFT code, with no zero-point terms. A learned potential proposed the structures, r²SCAN+rVV10 converged them, and any other method is a single point on those. This sort of step missed our check against measurements. Against 4 measured apparent activation energies, of silanes with silica's OH and of water with Al–CH₃, with zero-point terms added, r²SCAN+rVV10 was off by 0.27 eV on average (31% of their mean size), and too low in 2. On the same structures the error was 0.26 eV (30%) in HSE06-D3(BJ), 0.28 eV (33%) in rev-vdW-DF2, 0.48 eV (56%) in RPBE. Of 5 differences over 0.3 eV between those cases, r²SCAN+rVV10 had the right sign in 3, and was off by 0.45 eV (55%) on average. One reference was measured in supercritical CO₂, and one is our slope through two measured rates. No barrier of a metal precursor, or on a nitride, was checked. As a rough test of energies, one molecule's ligand exchanges in r²SCAN+rVV10 released this share of a whole cycle's measured heat, which includes the film's condensation: 72% for Al₂O₃. RPBE has no dispersion term, so can put a state that dispersion binds, as it does a large adsorbed molecule, far too high. The methods' agreement is therefore also counted without it."], "members": [{"member": "Cp", "r²SCAN+rVV10": -0.15, "HSE06-D3(BJ)": -0.14, "rev-vdW-DF2": -0.11, "RPBE": 0.19, "ωB97M-V": 0.15}, {"member": "EtCp", "r²SCAN+rVV10": -0.07, "HSE06-D3(BJ)": -0.02, "rev-vdW-DF2": 0.01, "RPBE": 0.32, "ωB97M-V": 0.25}, {"member": "iPr-amd", "note": "Its own record lists a doubt.", "r²SCAN+rVV10": -0.28, "HSE06-D3(BJ)": -0.25, "rev-vdW-DF2": -0.21, "RPBE": 0.22, "ωB97M-V": -0.14}], "agreement": {"margin": 0.03, "all methods but RPBE": {"on_each_member's_sign": {"agree": 1, "disagree": 2}, "on_each_pair's_order": {"agree": 3, "disagree": 0}}, "all methods": {"on_each_member's_sign": {"agree": 0, "disagree": 3}, "on_each_pair's_order": {"agree": 2, "disagree": 0, "too_close_to_tell": 1}}, "HSE06-D3(BJ) against r²SCAN+rVV10": {"on_each_member's_sign": {"agree": 2, "disagree": 0, "too_close_to_tell": 1}, "on_each_pair's_order": {"agree": 3, "disagree": 0}, "mean_difference": 0.03, "mean_absolute_difference_as_percent_of_the_mean_size": 18.0, "mean_absolute_difference_in_changes_between_members_as_percent_of_their_mean_size": 19.0}, "rev-vdW-DF2 against r²SCAN+rVV10": {"on_each_member's_sign": {"agree": 2, "disagree": 0, "too_close_to_tell": 1}, "on_each_pair's_order": {"agree": 3, "disagree": 0}, "mean_difference": 0.0633, "mean_absolute_difference_as_percent_of_the_mean_size": 38.0, "mean_absolute_difference_in_changes_between_members_as_percent_of_their_mean_size": 19.0}, "ωB97M-V against r²SCAN+rVV10": {"on_each_member's_sign": {"agree": 1, "disagree": 2}, "on_each_pair's_order": {"agree": 3, "disagree": 0}, "mean_difference": 0.253, "mean_absolute_difference_as_percent_of_the_mean_size": 152.0, "mean_absolute_difference_in_changes_between_members_as_percent_of_their_mean_size": 85.7}, "RPBE against r²SCAN+rVV10": {"on_each_member's_sign": {"agree": 0, "disagree": 3}, "on_each_pair's_order": {"agree": 2, "disagree": 0, "too_close_to_tell": 1}, "mean_difference": 0.41, "mean_absolute_difference_as_percent_of_the_mean_size": 246.0, "mean_absolute_difference_in_changes_between_members_as_percent_of_their_mean_size": 76.2}}}, {"quantity": "the adsorption energy, in eV", "methods_and_checks": ["Plane-wave PAW DFT on slabs in the DFT code, with no zero-point terms. A learned potential proposed the structures, r²SCAN+rVV10 converged them, and any other method is a single point on those. This sort of step missed our check against measurements. Against 4 measured apparent activation energies, of silanes with silica's OH and of water with Al–CH₃, with zero-point terms added, r²SCAN+rVV10 was off by 0.27 eV on average (31% of their mean size), and too low in 2. On the same structures the error was 0.26 eV (30%) in HSE06-D3(BJ), 0.28 eV (33%) in rev-vdW-DF2, 0.48 eV (56%) in RPBE. Of 5 differences over 0.3 eV between those cases, r²SCAN+rVV10 had the right sign in 3, and was off by 0.45 eV (55%) on average. One reference was measured in supercritical CO₂, and one is our slope through two measured rates. No barrier of a metal precursor, or on a nitride, was checked. As a rough test of energies, one molecule's ligand exchanges in r²SCAN+rVV10 released this share of a whole cycle's measured heat, which includes the film's condensation: 72% for Al₂O₃. RPBE has no dispersion term, so can put a state that dispersion binds, as it does a large adsorbed molecule, far too high. The methods' agreement is therefore also counted without it."], "members": [{"member": "Cp", "r²SCAN+rVV10": -0.53, "HSE06-D3(BJ)": -0.51, "rev-vdW-DF2": -0.45, "RPBE": 0.06, "ωB97M-V": -0.53}, {"member": "EtCp", "r²SCAN+rVV10": -0.51, "HSE06-D3(BJ)": -0.56, "rev-vdW-DF2": -0.48, "RPBE": -0.11, "ωB97M-V": -0.49}, {"member": "iPr-amd", "note": "Its own record lists a doubt.", "r²SCAN+rVV10": -0.46, "HSE06-D3(BJ)": -0.47, "rev-vdW-DF2": -0.43, "RPBE": -0.11, "ωB97M-V": -0.42}], "agreement": {"margin": 0.03, "all methods but RPBE": {"on_each_member's_sign": {"agree": 3, "disagree": 0}, "on_each_pair's_order": {"agree": 1, "disagree": 1, "too_close_to_tell": 1}}, "all methods": {"on_each_member's_sign": {"agree": 2, "disagree": 1}, "on_each_pair's_order": {"agree": 0, "disagree": 2, "too_close_to_tell": 1}}, "HSE06-D3(BJ) against r²SCAN+rVV10": {"on_each_member's_sign": {"agree": 3, "disagree": 0}, "on_each_pair's_order": {"agree": 2, "disagree": 0, "too_close_to_tell": 1}, "mean_difference": -0.0133, "mean_absolute_difference_as_percent_of_the_mean_size": 5.3, "mean_absolute_difference_in_changes_between_members_as_percent_of_their_mean_size": 100.0}, "rev-vdW-DF2 against r²SCAN+rVV10": {"on_each_member's_sign": {"agree": 3, "disagree": 0}, "on_each_pair's_order": {"agree": 1, "disagree": 0, "too_close_to_tell": 2}, "mean_difference": 0.0467, "mean_absolute_difference_as_percent_of_the_mean_size": 9.3, "mean_absolute_difference_in_changes_between_members_as_percent_of_their_mean_size": 71.4}, "ωB97M-V against r²SCAN+rVV10": {"on_each_member's_sign": {"agree": 3, "disagree": 0}, "on_each_pair's_order": {"agree": 2, "disagree": 0, "too_close_to_tell": 1}, "mean_difference": 0.02, "mean_absolute_difference_as_percent_of_the_mean_size": 4.0, "mean_absolute_difference_in_changes_between_members_as_percent_of_their_mean_size": 57.1}, "RPBE against r²SCAN+rVV10": {"on_each_member's_sign": {"agree": 2, "disagree": 1}, "on_each_pair's_order": {"agree": 0, "disagree": 1, "too_close_to_tell": 2}, "mean_difference": 0.447, "mean_absolute_difference_as_percent_of_the_mean_size": 89.3, "mean_absolute_difference_in_changes_between_members_as_percent_of_their_mean_size": 342.9}}}, {"quantity": "the reaction energy, in eV", "methods_and_checks": ["Plane-wave PAW DFT on slabs in the DFT code, with no zero-point terms. A learned potential proposed the structures, r²SCAN+rVV10 converged them, and any other method is a single point on those. This sort of step missed our check against measurements. Against 4 measured apparent activation energies, of silanes with silica's OH and of water with Al–CH₃, with zero-point terms added, r²SCAN+rVV10 was off by 0.27 eV on average (31% of their mean size), and too low in 2. On the same structures the error was 0.26 eV (30%) in HSE06-D3(BJ), 0.28 eV (33%) in rev-vdW-DF2, 0.48 eV (56%) in RPBE. Of 5 differences over 0.3 eV between those cases, r²SCAN+rVV10 had the right sign in 3, and was off by 0.45 eV (55%) on average. One reference was measured in supercritical CO₂, and one is our slope through two measured rates. No barrier of a metal precursor, or on a nitride, was checked. As a rough test of energies, one molecule's ligand exchanges in r²SCAN+rVV10 released this share of a whole cycle's measured heat, which includes the film's condensation: 72% for Al₂O₃. RPBE has no dispersion term, so can put a state that dispersion binds, as it does a large adsorbed molecule, far too high. The methods' agreement is therefore also counted without it."], "members": [{"member": "Cp", "r²SCAN+rVV10": -0.1, "HSE06-D3(BJ)": -0.16, "rev-vdW-DF2": -0.14, "RPBE": -0.34, "ωB97M-V": -0.06}, {"member": "EtCp", "r²SCAN+rVV10": 0.0, "HSE06-D3(BJ)": -0.03, "rev-vdW-DF2": 0.02, "RPBE": -0.49, "ωB97M-V": 0.03}, {"member": "iPr-amd", "note": "Its own record lists a doubt.", "r²SCAN+rVV10": 0.2, "HSE06-D3(BJ)": 0.15, "rev-vdW-DF2": 0.15, "RPBE": -0.57, "ωB97M-V": 0.22}], "agreement": {"margin": 0.03, "all methods but RPBE": {"on_each_member's_sign": {"agree": 2, "disagree": 0, "too_close_to_tell": 1}, "on_each_pair's_order": {"agree": 3, "disagree": 0}}, "all methods": {"on_each_member's_sign": {"agree": 1, "disagree": 1, "too_close_to_tell": 1}, "on_each_pair's_order": {"agree": 0, "disagree": 3}}, "HSE06-D3(BJ) against r²SCAN+rVV10": {"on_each_member's_sign": {"agree": 2, "disagree": 0, "too_close_to_tell": 1}, "on_each_pair's_order": {"agree": 3, "disagree": 0}, "mean_difference": -0.0467, "mean_absolute_difference_as_percent_of_the_mean_size": 46.7, "mean_absolute_difference_in_changes_between_members_as_percent_of_their_mean_size": 10.0}, "rev-vdW-DF2 against r²SCAN+rVV10": {"on_each_member's_sign": {"agree": 2, "disagree": 0, "too_close_to_tell": 1}, "on_each_pair's_order": {"agree": 3, "disagree": 0}, "mean_difference": -0.0233, "mean_absolute_difference_as_percent_of_the_mean_size": 36.7, "mean_absolute_difference_in_changes_between_members_as_percent_of_their_mean_size": 23.3}, "ωB97M-V against r²SCAN+rVV10": {"on_each_member's_sign": {"agree": 2, "disagree": 0, "too_close_to_tell": 1}, "on_each_pair's_order": {"agree": 3, "disagree": 0}, "mean_difference": 0.03, "mean_absolute_difference_as_percent_of_the_mean_size": 30.0, "mean_absolute_difference_in_changes_between_members_as_percent_of_their_mean_size": 6.7}, "RPBE against r²SCAN+rVV10": {"on_each_member's_sign": {"agree": 1, "disagree": 1, "too_close_to_tell": 1}, "on_each_pair's_order": {"agree": 0, "disagree": 3}, "mean_difference": -0.5, "mean_absolute_difference_as_percent_of_the_mean_size": 500.0, "mean_absolute_difference_in_changes_between_members_as_percent_of_their_mean_size": 176.7}}}]}